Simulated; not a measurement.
{"formula": "Cr2TiSe6", "space_group": "C2/m", "property": "magnetic moments under pressure", "method": {"name": "r²SCAN+rVV10, from cells of slightly less and more volume with the shape and atoms relaxed, at 0 K", "program": "dft", "known_error": "In our tests of r²SCAN on three strongly magnetic metals, the net moment's fall with pressure was within 12% of the measured one in two of them, but three times too small in YFe₂, and in 29 crystals whose d ln m/d ln V was 1 or more, another meta-GGA found no magnetic order in half, and typically differed by a factor of two in the rest."}, "notes": ["Its molecules, chains or layers are only weakly bound to one another, so the modulus, and any slope per GPa, is rough.", "The remaining notes are on the crystal's structure and ground state.", "Without a U, r²SCAN+rVV10 can turn an insulating sulfide or selenide with moments into a metal, as r²SCAN did GaV₄S₈ in our tests, though most such metals had no gap in HSE06 either.", "r²SCAN+rVV10 can give a metal moments that are too large, or that the real one lacks, and can choose the wrong order."], "structure": {"cell": {"a": 15.9, "b": 3.495, "c": 7.269, "beta": 107.3}, "sites": [["Cr", "4i", 0.3361, 0, 0.678], ["Ti", "2a", 0, 0, 0], ["Se", "4i", 0.1666, 0, 0.0806], ["Se", "4i", 0.1725, 0, 0.5742], ["Se", "4i", 0.4999, 0, 0.7471]], "relaxed_in": "r²SCAN+rVV10", "starting_structure": "a calculated one from the Alexandria database"}, "values": {"log_moment_slope_with_log_volume": 0.37, "hydrostatic_bulk_modulus_GPa": 36.8}, "ground_state": {"method": "r²SCAN+rVV10", "program": "dft", "energy_above_hull_meV_per_atom": 44, "magnetic_order": "ferromagnetic"}, "notes_on_the_results": {"notes": ["With 2% less and more volume (steps of 0.02 in ln V), and the shape and atoms relaxed, in the same magnetic order, the pressure changes by +0.81 and −0.66 GPa, which is a bulk modulus of 36.8 GPa. Each 1% of volume changes a by 0.54%, b by 0.18% and c by 0.43%, and the angles too.", "The integral of the spin density's size, which is 0.79 μB per atom, changes by −0.74% when squeezed and by +0.75% when stretched, so d ln m/d ln V is 0.37. The net moment changes by +0.002 and −0.008 μB per formula unit."]}, "run_times": {"this_property": ["r²SCAN+rVV10 relaxation in a fixed cell, 9 runs (9 atoms, 525 k-points, spin-polarised): from 34 s (2 steps) to 75 s (5 steps) on 16 vCPUs, summing to 7.8 min."]}}